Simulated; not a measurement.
{"material": "amorphous Ta₁O₂.₁₄N₀.₂₄ on InAs", "family": "amorphous insulators on silicon, germanium and other cubic channels", "design": {"channel": "InAs", "host": "Ta", "guest": null, "share": 0.5, "nitrogen": 0.1}, "what": "one periodic stack of amorphous Ta₁O₂.₁₄N₀.₂₄ and InAs(001), with two interfaces", "formula": "In48Ta44As40N12O104", "method": "A stack is periodic, with two abrupt interfaces on InAs(001), and has no native oxide, interlayer, hydrogen or fixed charge. Both of the channel's faces end in In. The insulator has just enough extra anions to take the electrons of the faces' cut bonds. The insulator was melted and quenched between the faces by the learned potential PET-MAD, with every mass set to 25 u, under restraints that keep the channel whole, its back bonds free of anions, the anions apart and the film unpolarised. Then r²SCAN relaxed it for up to about eight steps at one k-point, with the channel's inner planes held, and lined up the two sides by the potentials at their atoms. The insulator's edges are medians over 6 cells of the glass alone, which PET-MAD quenched and r²SCAN relaxed. They are from PBE0 with 1/ε∞ of exact exchange, in one snapshot of PET-MAD's zero-point and 300 K vibrations. The channel's edges are HSE06's at r²SCAN's lattice, with the valence edge raised as spin–orbit coupling raises r²SCAN's. The code is our DFT code, but for the channel's lattice and spin–orbit shift and the glass's ε∞, which are VASP's.", "check_against_measurements": {"summary": "This method failed its check, against internal photoemission from one group on 12 channels and photoemission from seven groups on silicon. Between channels, a change in the insulator's conduction edge over the channel's valence edge was 0.68 eV off (root mean square), where 0.5 was allowed and predicting no change gives 0.70. A change of insulator was 0.69 eV off for electrons, against 0.64, and 0.87 for holes, against 0.92. Without silica, both were about twice as far off as predicting no change. Against internal photoemission, the conduction edges of insulators other than silica lay 0.5 eV too low on silicon, on average, and 0.5 eV too high on germanium. Barriers for holes were 0.7 eV too high on average, and Al₂O₃'s and HfO₂'s on silicon 0.9 to 2.3 eV too high. Nine of the alloy channels weren't compared, SiGe among them. The channel's gap, which the barrier for electrons subtracts, is unchecked, as are the density, the permittivity and the bonds.", "properties": {}}, "caveats": ["The potential feels no long-range field, and it sets where the ions near the interface end up, and so the interface's dipole. Melting eight pairs again in r²SCAN moved their mean barriers by up to 0.7 eV, and the standard errors leave that out.", "A stack has a gap if r²SCAN gives it over 0.3 eV at its one k-point. The others are averaged in, and the mean is unsound if they are the majority.", "By our own rule, a cell is partly crystallised if its cations' strongest Bragg peak is over half a perfect crystal's. Glassy ones have 0.15 to 0.4 of it, and some lie between.", "The hybrid's gaps of these glasses can miss those of real films by about 2 eV either way. Silica's is 9.9 eV against a measured 8.9 (Afanas'ev and Stesmans, 2000)."], "this_stack": {"electron_barrier_ev": 2.566, "hole_barrier_ev": 1.98, "r2scan_gap_at_one_k_point_ev": 1.298}, "mean_of_all_stacks": {"electron_barrier_ev": 2.483, "hole_barrier_ev": 2.064, "percent_with_a_gap": 100.0}, "partly_crystallised": false, "strongest_bragg_peak_of_the_cations": 0.227, "mean_atom_of_the_channel_faces": {"bonds_to_insulator_anions": 2.438, "bonds_to_insulator_cations": 0.125, "bonds_along_the_face": 0.0, "share_with_under_four_bonds": 0.062}, "largest_force_left_ev_angstrom": 0.055, "quench_ps": 13.8, "structure_from_learned_potential": {"lattice_angstrom": [[12.219, 0.0, 0.0], [0.0, 12.219, 0.0], [0.0, 0.0, 34.096]], "sites_fractional": [["In", 0.9803, 0.9781, 0.4552], ["In", 0.2283, 0.2295, 0.4465], ["In", 0.0297, 0.5415, 0.4493], ["In", 0.259, 0.7542, 0.4353], ["In", 0.5076, 0.0328, 0.455], ["In", 0.7392, 0.2491, 0.438], ["In", 0.5622, 0.5327, 0.4563], ["In", 0.7422, 0.7676, 0.4422], ["As", 0.1225, 0.3817, 0.4071], ["As", 0.3698, 0.1206, 0.4034], ["As", 0.1145, 0.8809, 0.4028], ["As", 0.3998, 0.6213, 0.4053], ["As", 0.6165, 0.3847, 0.4005], ["As", 0.8821, 0.1196, 0.4047], ["As", 0.6177, 0.8984, 0.4023], ["As", 0.8748, 0.6309, 0.4046], ["In", 0.002, 0.2527, 0.3595], ["In", 0.2483, 0.9986, 0.3576], ["In", 0.9974, 0.7502, 0.3574], ["In", 0.2585, 0.5031, 0.3607], ["In", 0.4952, 0.2486, 0.3583], ["In", 0.7541, 0.0036, 0.3575], ["In", 0.5059, 0.7566, 0.3586], ["In", 0.7526, 0.5017, 0.358], ["As", 0.125, 0.125, 0.3136], ["As", 0.375, 0.375, 0.3136], ["As", 0.125, 0.625, 0.3136], ["As", 0.375, 0.875, 0.3136], ["As", 0.625, 0.125, 0.3136], ["As", 0.875, 0.375, 0.3136], ["As", 0.625, 0.625, 0.3136], ["As", 0.875, 0.875, 0.3136], ["In", 0.0, 0.0, 0.2688], ["In", 0.25, 0.25, 0.2688], ["In", 0.0, 0.5, 0.2688], ["In", 0.25, 0.75, 0.2688], ["In", 0.5, 0.0, 0.2688], ["In", 0.75, 0.25, 0.2688], ["In", 0.5, 0.5, 0.2688], ["In", 0.75, 0.75, 0.2688], ["As", 0.125, 0.375, 0.224], ["As", 0.375, 0.125, 0.224], ["As", 0.125, 0.875, 0.224], ["As", 0.375, 0.625, 0.224], ["As", 0.625, 0.375, 0.224], ["As", 0.875, 0.125, 0.224], ["As", 0.625, 0.875, 0.224], ["As", 0.875, 0.625, 0.224], ["In", 0.0, 0.25, 0.1792], ["In", 0.25, 0.0, 0.1792], ["In", 0.0, 0.75, 0.1792], ["In", 0.25, 0.5, 0.1792], ["In", 0.5, 0.25, 0.1792], ["In", 0.75, 0.0, 0.1792], ["In", 0.5, 0.75, 0.1792], ["In", 0.75, 0.5, 0.1792], ["As", 0.125, 0.125, 0.1344], ["As", 0.375, 0.375, 0.1344], ["As", 0.125, 0.625, 0.1344], ["As", 0.375, 0.875, 0.1344], ["As", 0.625, 0.125, 0.1344], ["As", 0.875, 0.375, 0.1344], ["As", 0.625, 0.625, 0.1344], ["As", 0.875, 0.875, 0.1344], ["In", 0.9936, 0.0045, 0.0898], ["In", 0.2536, 0.2498, 0.0904], ["In", 0.0035, 0.4952, 0.0934], ["In", 0.2392, 0.7675, 0.0904], ["In", 0.5014, 0.0019, 0.0876], ["In", 0.739, 0.2566, 0.088], ["In", 0.4968, 0.5033, 0.0898], ["In", 0.7447, 0.7566, 0.0906], ["As", 0.1297, 0.3813, 0.0478], ["As", 0.3749, 0.1367, 0.0395], ["As", 0.1197, 0.8902, 0.0395], ["As", 0.3746, 0.6464, 0.0507], ["As", 0.608, 0.3782, 0.0407], ["As", 0.8622, 0.1228, 0.0451], ["As", 0.6302, 0.8805, 0.0435], ["As", 0.8855, 0.6283, 0.0537], ["In", 0.9894, 0.2606, 0.0083], ["In", 0.1969, 0.0709, 0.0015], ["In", 0.0178, 0.726, 0.0031], ["In", 0.2364, 0.5366, 0.0091], ["In", 0.4505, 0.2914, 0.989], ["In", 0.7981, 0.9542, 0.9961], ["In", 0.504, 0.7449, 0.9996], ["In", 0.7488, 0.5168, 0.0109], ["O", 0.3498, 0.2696, 0.4851], ["O", 0.7689, 0.1928, 0.5768], ["O", 0.3195, 0.7607, 0.8091], ["Ta", 0.0929, 0.094, 0.5343], ["O", 0.8311, 0.9766, 0.5884], ["Ta", 0.5552, 0.782, 0.521], ["O", 0.5675, 0.0292, 0.903], ["O", 0.6815, 0.8462, 0.5334], ["O", 0.4834, 0.8664, 0.9566], ["Ta", 0.3193, 0.4115, 0.7469], ["Ta", 0.339, 0.924, 0.5278], ["O", 0.6907, 0.8312, 0.7808], ["O", 0.6094, 0.296, 0.7047], ["Ta", 0.4282, 0.704, 0.844], ["O", 0.208, 0.0001, 0.5489], ["Ta", 0.0431, 0.2372, 0.8419], ["O", 0.7938, 0.3743, 0.7328], ["N", 0.545, 0.4995, 0.6792], ["O", 0.5021, 0.4677, 0.5068], ["O", 0.6977, 0.9943, 0.7374], ["O", 0.6971, 0.405, 0.5556], ["O", 0.5583, 0.268, 0.9428], ["O", 0.1097, 0.0911, 0.7301], ["O", 0.8254, 0.5715, 0.9552], ["O", 0.4073, 0.6582, 0.9554], ["O", 0.0303, 0.6078, 0.796], ["O", 0.1318, 0.1255, 0.4818], ["O", 0.9085, 0.3822, 0.5641], ["O", 0.4742, 0.8878, 0.4878], ["Ta", 0.8567, 0.099, 0.6173], ["Ta", 0.5759, 0.8791, 0.9151], ["O", 0.2845, 0.0801, 0.6679], ["O", 0.5469, 0.6476, 0.5505], ["O", 0.798, 0.0638, 0.8949], ["N", 0.4353, 0.6703, 0.6513], ["Ta", 0.9639, 0.0812, 0.7199], ["Ta", 0.1976, 0.6985, 0.5197], ["O", 0.1164, 0.249, 0.5485], ["O", 0.8994, 0.25, 0.8219], ["O", 0.5499, 0.2285, 0.5409], ["O", 0.2441, 0.4999, 0.7853], ["N", 0.7923, 0.2892, 0.4965], ["Ta", 0.4133, 0.4964, 0.6429], ["O", 0.7305, 0.5018, 0.4723], ["O", 0.2761, 0.8495, 0.7247], ["Ta", 0.3994, 0.2264, 0.5336], ["O", 0.5473, 0.1021, 0.8245], ["O", 0.6185, 0.4594, 0.8544], ["O", 0.1482, 0.605, 0.871], ["N", 0.2475, 0.2794, 0.7374], ["O", 0.4741, 0.1525, 0.6484], ["O", 0.3386, 0.1608, 0.5805], ["Ta", 0.1302, 0.5633, 0.6067], ["O", 0.3368, 0.0387, 0.7412], ["O", 0.3711, 0.4489, 0.9809], ["Ta", 0.1826, 0.2873, 0.9353], ["O", 0.0649, 0.3947, 0.8343], ["Ta", 0.6099, 0.2063, 0.661], ["Ta", 0.6971, 0.1904, 0.5235], ["O", 0.1171, 0.1838, 0.8008], ["O", 0.3556, 0.3659, 0.5549], ["O", 0.6496, 0.2656, 0.7895], ["N", 0.2635, 0.8272, 0.493], ["Ta", 0.0525, 0.2784, 0.5988], ["O", 0.4439, 0.8488, 0.5584], ["O", 0.3634, 0.3444, 0.6423], ["O", 0.3933, 0.0668, 0.5114], ["O", 0.6597, 0.6781, 0.6221], ["Ta", 0.6639, 0.4549, 0.7154], ["O", 0.3528, 0.1836, 0.8021], ["Ta", 0.8833, 0.4183, 0.9348], ["Ta", 0.1258, 0.5314, 0.8213], ["O", 0.7631, 0.489, 0.6217], ["O", 0.7418, 0.0457, 0.5213], ["O", 0.0166, 0.102, 0.8729], ["O", 0.9033, 0.2669, 0.6297], ["O", 0.2436, 0.4551, 0.92], ["O", 0.9126, 0.2658, 0.9185], ["Ta", 0.796, 0.2967, 0.781], ["O", 0.7934, 0.4372, 0.8056], ["O", 0.6162, 0.5051, 0.7642], ["O", 0.5473, 0.6503, 0.818], ["O", 0.6207, 0.1528, 0.4715], ["O", 0.9235, 0.0213, 0.9605], ["O", 0.1707, 0.6825, 0.6444], ["Ta", 0.6026, 0.3422, 0.8989], ["N", 0.9729, 0.0, 0.5173], ["O", 0.5287, 0.4733, 0.9225], ["Ta", 0.3141, 0.8915, 0.7762], ["O", 0.6768, 0.2237, 0.8724], ["N", 0.7872, 0.5939, 0.5472], ["O", 0.4473, 0.3609, 0.7728], ["Ta", 0.3466, 0.956, 0.6889], ["Ta", 0.3931, 0.5288, 0.931], ["O", 0.844, 0.8667, 0.4765], ["Ta", 0.108, 0.5417, 0.9209], ["Ta", 0.794, 0.3521, 0.6], ["Ta", 0.943, 0.6505, 0.55], ["O", 0.9479, 0.5285, 0.5033], ["O", 0.9391, 0.0635, 0.6659], ["O", 0.5909, 0.758, 0.7124], ["O", 0.8677, 0.793, 0.983], ["Ta", 0.6656, 0.5647, 0.5835], ["O", 0.7243, 0.5855, 0.6982], ["O", 0.9825, 0.6322, 0.6026], ["N", 0.5167, 0.4905, 0.5982], ["O", 0.9202, 0.9542, 0.7467], ["O", 0.4704, 0.8174, 0.8757], ["O", 0.9933, 0.1227, 0.5851], ["O", 0.3274, 0.6066, 0.5236], ["Ta", 0.3047, 0.7238, 0.6225], ["O", 0.3777, 0.5937, 0.8761], ["O", 0.3353, 0.4847, 0.7002], ["N", 0.1007, 0.1774, 0.9665], ["O", 0.2212, 0.9852, 0.7991], ["O", 0.2477, 0.7662, 0.5707], ["O", 0.1663, 0.63, 0.4668], ["N", 0.2979, 0.5569, 0.6032], ["Ta", 0.7668, 0.7186, 0.948], ["O", 0.6558, 0.6676, 0.9842], ["Ta", 0.5878, 0.6513, 0.6706], ["Ta", 0.7845, 0.7837, 0.8595], ["O", 0.7634, 0.0617, 0.8133], ["Ta", 0.8373, 0.9202, 0.532], ["O", 0.1184, 0.5727, 0.5519], ["O", 0.0446, 0.7379, 0.5189], ["O", 0.319, 0.8699, 0.6442], ["Ta", 0.238, 0.1461, 0.7648], ["O", 0.8833, 0.1847, 0.7463], ["O", 0.0637, 0.3991, 0.9471], ["O", 0.6039, 0.6998, 0.4744], ["O", 0.3206, 0.2469, 0.9496], ["O", 0.1581, 0.2554, 0.8835], ["O", 0.8714, 0.8625, 0.8231], ["O", 0.082, 0.4264, 0.62], ["O", 0.8712, 0.7576, 0.9026], ["O", 0.4726, 0.9011, 0.778], ["N", 0.123, 0.6258, 0.968], ["Ta", 0.9245, 0.111, 0.9167], ["Ta", 0.3136, 0.202, 0.6328], ["O", 0.8801, 0.7896, 0.5579], ["O", 0.6807, 0.903, 0.8615], ["O", 0.7686, 0.6512, 0.8332], ["Ta", 0.7977, 0.9441, 0.782], ["Ta", 0.8092, 0.451, 0.5142], ["O", 0.6492, 0.306, 0.6246], ["Ta", 0.5872, 0.8878, 0.7407], ["O", 0.9618, 0.5189, 0.9017], ["Ta", 0.4921, 0.2456, 0.8106], ["O", 0.8734, 0.3829, 0.989], ["O", 0.4793, 0.306, 0.8593], ["O", 0.728, 0.1077, 0.6519], ["O", 0.706, 0.8807, 0.949], ["Ta", 0.6753, 0.5374, 0.8152], ["O", 0.4972, 0.9504, 0.6975], ["O", 0.6635, 0.7311, 0.9028], ["N", 0.1592, 0.2257, 0.6309], ["Ta", 0.6639, 0.0737, 0.8603], ["Ta", 0.4208, 0.506, 0.5505], ["O", 0.7428, 0.4001, 0.9156]]}, "structure_after_r2scan": {"lattice_angstrom": [[12.219, 0.0, 0.0], [0.0, 12.219, 0.0], [0.0, 0.0, 34.096]], "sites_fractional": [["In", 0.9825, 0.9769, 0.4547], ["In", 0.2206, 0.221, 0.4471], ["In", 0.0284, 0.5489, 0.4526], ["In", 0.2646, 0.7471, 0.429], ["In", 0.4971, 0.0136, 0.4611], ["In", 0.7364, 0.2314, 0.4381], ["In", 0.5691, 0.5143, 0.4568], ["In", 0.7394, 0.7591, 0.4406], ["As", 0.1191, 0.3803, 0.4088], ["As", 0.3679, 0.1111, 0.4059], ["As", 0.1131, 0.8756, 0.4022], ["As", 0.4069, 0.6113, 0.4033], ["As", 0.6184, 0.3726, 0.4004], ["As", 0.8831, 0.1118, 0.4034], ["As", 0.6108, 0.8925, 0.404], ["As", 0.8733, 0.6239, 0.4047], ["In", 0.0026, 0.2527, 0.3603], ["In", 0.2461, 0.9966, 0.3578], ["In", 0.9941, 0.7463, 0.3574], ["In", 0.2554, 0.4988, 0.3618], ["In", 0.4888, 0.2412, 0.3591], ["In", 0.7486, 0.9981, 0.3583], ["In", 0.504, 0.7536, 0.3581], ["In", 0.7496, 0.4966, 0.3581], ["As", 0.125, 0.125, 0.3136], ["As", 0.375, 0.375, 0.3136], ["As", 0.125, 0.625, 0.3136], ["As", 0.375, 0.875, 0.3136], ["As", 0.625, 0.125, 0.3136], ["As", 0.875, 0.375, 0.3136], ["As", 0.625, 0.625, 0.3136], ["As", 0.875, 0.875, 0.3136], ["In", 0.0, 0.0, 0.2688], ["In", 0.25, 0.25, 0.2688], ["In", 0.0, 0.5, 0.2688], ["In", 0.25, 0.75, 0.2688], ["In", 0.5, 0.0, 0.2688], ["In", 0.75, 0.25, 0.2688], ["In", 0.5, 0.5, 0.2688], ["In", 0.75, 0.75, 0.2688], ["As", 0.125, 0.375, 0.224], ["As", 0.375, 0.125, 0.224], ["As", 0.125, 0.875, 0.224], ["As", 0.375, 0.625, 0.224], ["As", 0.625, 0.375, 0.224], ["As", 0.875, 0.125, 0.224], ["As", 0.625, 0.875, 0.224], ["As", 0.875, 0.625, 0.224], ["In", 0.0, 0.25, 0.1792], ["In", 0.25, 0.0, 0.1792], ["In", 0.0, 0.75, 0.1792], ["In", 0.25, 0.5, 0.1792], ["In", 0.5, 0.25, 0.1792], ["In", 0.75, 0.0, 0.1792], ["In", 0.5, 0.75, 0.1792], ["In", 0.75, 0.5, 0.1792], ["As", 0.125, 0.125, 0.1344], ["As", 0.375, 0.375, 0.1344], ["As", 0.125, 0.625, 0.1344], ["As", 0.375, 0.875, 0.1344], ["As", 0.625, 0.125, 0.1344], ["As", 0.875, 0.375, 0.1344], ["As", 0.625, 0.625, 0.1344], ["As", 0.875, 0.875, 0.1344], ["In", 0.9939, 0.0033, 0.0885], ["In", 0.2554, 0.2472, 0.0894], ["In", 0.0066, 0.4919, 0.0926], ["In", 0.2426, 0.7633, 0.0894], ["In", 0.5024, 0.9996, 0.0865], ["In", 0.7434, 0.2519, 0.0874], ["In", 0.4985, 0.5008, 0.089], ["In", 0.7453, 0.7561, 0.0896], ["As", 0.131, 0.3765, 0.0457], ["As", 0.3733, 0.1306, 0.0385], ["As", 0.1192, 0.8814, 0.0387], ["As", 0.3747, 0.6404, 0.0479], ["As", 0.6085, 0.3717, 0.0404], ["As", 0.8603, 0.1163, 0.0426], ["As", 0.627, 0.8741, 0.0407], ["As", 0.8861, 0.6244, 0.0534], ["In", 0.9913, 0.2531, 0.0067], ["In", 0.1947, 0.0596, 0.9999], ["In", 0.0188, 0.7155, 0.0011], ["In", 0.24, 0.5274, 0.0052], ["In", 0.4532, 0.2851, 0.988], ["In", 0.7962, 0.9413, 0.9935], ["In", 0.5037, 0.7324, 0.9952], ["In", 0.7511, 0.5088, 0.0115], ["O", 0.341, 0.2372, 0.4886], ["O", 0.773, 0.16, 0.5755], ["O", 0.3446, 0.7426, 0.7976], ["Ta", 0.0905, 0.0791, 0.5336], ["O", 0.8405, 0.9474, 0.5873], ["Ta", 0.5617, 0.7509, 0.5233], ["O", 0.5758, 0.0087, 0.8976], ["O", 0.687, 0.8153, 0.5372], ["O", 0.4861, 0.8509, 0.9511], ["Ta", 0.3373, 0.3961, 0.7456], ["Ta", 0.3303, 0.8847, 0.5301], ["O", 0.7119, 0.8118, 0.7794], ["O", 0.6309, 0.2725, 0.6981], ["Ta", 0.4379, 0.6815, 0.8369], ["O", 0.2026, 0.9812, 0.5448], ["Ta", 0.062, 0.2143, 0.8389], ["O", 0.8142, 0.3546, 0.728], ["N", 0.5576, 0.4853, 0.6778], ["O", 0.5005, 0.441, 0.504], ["O", 0.7369, 0.9715, 0.7355], ["O", 0.7021, 0.3758, 0.5556], ["O", 0.5598, 0.253, 0.9417], ["O", 0.1255, 0.0809, 0.7266], ["O", 0.8255, 0.5565, 0.9552], ["O", 0.4117, 0.6447, 0.9493], ["O", 0.0346, 0.5715, 0.7905], ["O", 0.1172, 0.1153, 0.4797], ["O", 0.9094, 0.3507, 0.5678], ["O", 0.478, 0.8638, 0.4962], ["Ta", 0.8664, 0.0685, 0.6172], ["Ta", 0.5801, 0.8589, 0.9099], ["O", 0.2701, 0.0515, 0.6629], ["O", 0.5615, 0.6094, 0.5495], ["O", 0.8102, 0.0479, 0.8957], ["N", 0.4539, 0.6567, 0.6472], ["Ta", 0.9807, 0.0555, 0.7176], ["Ta", 0.2051, 0.6716, 0.513], ["O", 0.1184, 0.2334, 0.5498], ["O", 0.9222, 0.2261, 0.8155], ["O", 0.5475, 0.198, 0.5418], ["O", 0.2558, 0.4765, 0.7842], ["N", 0.7928, 0.2625, 0.4969], ["Ta", 0.4239, 0.4757, 0.6419], ["O", 0.7364, 0.4828, 0.4749], ["O", 0.3288, 0.8394, 0.7121], ["Ta", 0.3954, 0.1961, 0.5363], ["O", 0.572, 0.0826, 0.8204], ["O", 0.6263, 0.422, 0.8469], ["O", 0.1424, 0.5895, 0.8677], ["N", 0.271, 0.262, 0.7332], ["O", 0.4621, 0.1113, 0.6558], ["O", 0.3296, 0.1426, 0.5842], ["Ta", 0.1514, 0.5581, 0.6052], ["O", 0.3639, 0.0306, 0.7323], ["O", 0.374, 0.4416, 0.9768], ["Ta", 0.1846, 0.2754, 0.9338], ["O", 0.0793, 0.3724, 0.8344], ["Ta", 0.6092, 0.168, 0.6603], ["Ta", 0.6938, 0.1626, 0.5232], ["O", 0.1478, 0.1627, 0.8002], ["O", 0.3603, 0.3438, 0.5552], ["O", 0.6695, 0.2422, 0.7846], ["N", 0.2672, 0.81, 0.4879], ["Ta", 0.0489, 0.2693, 0.5982], ["O", 0.4376, 0.7894, 0.5627], ["O", 0.373, 0.3246, 0.6431], ["O", 0.3925, 0.037, 0.5168], ["O", 0.6768, 0.6532, 0.6202], ["Ta", 0.6879, 0.4363, 0.7084], ["O", 0.3772, 0.1592, 0.7962], ["Ta", 0.8796, 0.4046, 0.9348], ["Ta", 0.1336, 0.5092, 0.8186], ["O", 0.749, 0.4427, 0.6267], ["O", 0.7325, 0.0166, 0.5204], ["O", 0.0249, 0.091, 0.8734], ["O", 0.9027, 0.239, 0.6306], ["O", 0.2423, 0.4429, 0.9172], ["O", 0.9057, 0.247, 0.924], ["Ta", 0.8147, 0.2755, 0.776], ["O", 0.811, 0.4131, 0.8024], ["O", 0.6418, 0.4823, 0.7579], ["O", 0.5571, 0.6185, 0.814], ["O", 0.6183, 0.1336, 0.4711], ["O", 0.9299, 0.0019, 0.9612], ["O", 0.2049, 0.6874, 0.6351], ["Ta", 0.6049, 0.3192, 0.8962], ["N", 0.9684, 0.9865, 0.517], ["O", 0.5241, 0.4532, 0.9145], ["Ta", 0.3459, 0.8752, 0.7651], ["O", 0.6881, 0.2041, 0.8717], ["N", 0.804, 0.5583, 0.5518], ["O", 0.4649, 0.3452, 0.7715], ["Ta", 0.3877, 0.9621, 0.6784], ["Ta", 0.3928, 0.5158, 0.9251], ["O", 0.8424, 0.8554, 0.4745], ["Ta", 0.1048, 0.5284, 0.9181], ["Ta", 0.7866, 0.3122, 0.6004], ["Ta", 0.9534, 0.6227, 0.5488], ["O", 0.9572, 0.4876, 0.5046], ["O", 0.9483, 0.0293, 0.664], ["O", 0.6074, 0.7416, 0.7105], ["O", 0.8676, 0.7803, 0.9817], ["Ta", 0.6739, 0.5331, 0.585], ["O", 0.7436, 0.57, 0.6935], ["O", 0.0029, 0.6236, 0.6009], ["N", 0.5237, 0.4596, 0.5975], ["O", 0.9523, 0.9317, 0.7486], ["O", 0.4828, 0.7944, 0.8686], ["O", 0.9971, 0.1058, 0.5844], ["O", 0.3354, 0.5878, 0.5204], ["Ta", 0.3447, 0.7203, 0.6134], ["O", 0.3744, 0.5787, 0.8697], ["O", 0.3504, 0.4726, 0.6992], ["N", 0.0976, 0.1644, 0.9637], ["O", 0.244, 0.9627, 0.7872], ["O", 0.2414, 0.7652, 0.5607], ["O", 0.1878, 0.6105, 0.459], ["N", 0.3194, 0.5457, 0.5988], ["Ta", 0.768, 0.7041, 0.9467], ["O", 0.6562, 0.6537, 0.9832], ["Ta", 0.6028, 0.6357, 0.669], ["Ta", 0.7947, 0.7573, 0.8575], ["O", 0.7886, 0.0348, 0.8135], ["Ta", 0.8389, 0.8982, 0.5302], ["O", 0.1345, 0.56, 0.5504], ["O", 0.0431, 0.6842, 0.5047], ["O", 0.3692, 0.8666, 0.6347], ["Ta", 0.2584, 0.1254, 0.7591], ["O", 0.8975, 0.1609, 0.7412], ["O", 0.0646, 0.3848, 0.9453], ["O", 0.6081, 0.6816, 0.4747], ["O", 0.3194, 0.2373, 0.9515], ["O", 0.1719, 0.2357, 0.8825], ["O", 0.8918, 0.8296, 0.8233], ["O", 0.0953, 0.4195, 0.6148], ["O", 0.8765, 0.7329, 0.9019], ["O", 0.5001, 0.8956, 0.7733], ["N", 0.1211, 0.614, 0.9647], ["Ta", 0.9358, 0.0968, 0.9187], ["Ta", 0.3012, 0.1867, 0.6359], ["O", 0.8977, 0.764, 0.5503], ["O", 0.6983, 0.8822, 0.8602], ["O", 0.7754, 0.6222, 0.8326], ["Ta", 0.8251, 0.9179, 0.782], ["Ta", 0.8155, 0.4206, 0.5141], ["O", 0.6337, 0.2559, 0.6191], ["Ta", 0.6155, 0.876, 0.7368], ["O", 0.9584, 0.5012, 0.9005], ["Ta", 0.5109, 0.2248, 0.8079], ["O", 0.8738, 0.376, 0.9897], ["O", 0.4845, 0.274, 0.8579], ["O", 0.7336, 0.0799, 0.6501], ["O", 0.7072, 0.8631, 0.9462], ["Ta", 0.6881, 0.5089, 0.811], ["O", 0.5425, 0.9503, 0.694], ["O", 0.6679, 0.7109, 0.9009], ["N", 0.1526, 0.2206, 0.6339], ["Ta", 0.6827, 0.0531, 0.8583], ["Ta", 0.4262, 0.4809, 0.5497], ["O", 0.7406, 0.387, 0.9145]]}, "definitions": "The barrier for holes is the channel's valence edge less the insulator's, and that for electrons is the insulator's conduction edge less the channel's. By our own rule, the glass's valence edge passes over one filled level for every 20 anions, which in oxides usually puts it 0.2 to 0.7 eV under the highest, and with nitrogen can put it further. Its conduction edge passes over up to as many empty levels that are spread over fewer than ten atoms.", "run_times": ["r²SCAN and HSE06 on the channel's crystal in our DFT code (8 atoms): 52 s on 16 vCPUs (AMD EPYC).", "melt, quench and vibrations of the glass with PET-MAD, 6 runs (98 atoms): 808 to 2,066 s each on 4 vCPUs (AMD EPYC, Intel Xeon).", "r²SCAN relaxation of the glass in our DFT code, 6 runs (98 atoms): 106 to 384 s each on 16 vCPUs (AMD EPYC).", "levels of the glass in our DFT code, once with HSE06 and twice with dielectric-dependent PBE0, 6 runs (98 atoms): 179 to 394 s each on 16 vCPUs (AMD EPYC).", "melt and quench of the insulator on the channel with PET-MAD, 10 runs (248 atoms): 438 to 1,393 s each on 16 vCPUs (AMD EPYC, Intel Xeon).", "r²SCAN relaxation of the stack in our DFT code, 10 runs (248 atoms): 301 to 1,187 s each on 16 vCPUs (AMD EPYC, Intel Xeon)."]}